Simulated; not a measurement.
{"formula": "YSc2Ga4", "space_group": "I4/mmm", "property": "relaxed structure and formation energy", "method": {"name": "r²SCAN", "program": "dft", "known_error": "On alloys and other crystals with few anions or none in our tests, it missed measured formation enthalpies by 0.05 eV per atom and volumes by 1.5% on average. Its competing phases and elements may have used any of our builds. Put on one zero, their energies agreed within 0.13 meV per atom in nine of ten, but about one magnetic run in fifty ended in another state."}, "notes": ["A learned potential took the relaxation's first steps, and DFT finished it. No distortion of lower symmetry was looked for, except any that an order of spins or orbitals brings, so the crystal may be unstable against one.", "The hull is built from a list of measured and predicted phases of these elements, in the same method. Most of those were relaxed by a learned potential and then loosely by DFT, which in a few left the potential's cell as it was.", "In our tests the cohesive energies of 22 transition metals missed by 0.4 eV per atom on average, and a compound carries its elements' errors in proportion.", "The states at the Fermi level are averaged over about 0.1 eV.", "The formation energy is relative to hcp Y (ferromagnetic in r²SCAN, unlike the real metal; the moments lower that metal by about 40 meV per Y atom), hcp Sc (ferromagnetic in r²SCAN, unlike the real metal; the moments lower that metal by about 40 meV per Sc atom) and α-Ga."], "structure": {"cell": {"a": 6.791, "c": 6.042}, "sites": [["Y", "2a", 0, 0, 0], ["Sc", "4d", 0, 0.5, 0.25], ["Ga", "8h", 0.3082, 0.3082, 0]], "relaxed_in": "r²SCAN", "before_relaxation": {"source": "a calculated one from the Alexandria database", "space_group": "I4/mmm", "cell": {"a": 6.844, "c": 6.044}, "sites": [["Y", "2a", 0, 0, 0], ["Sc", "4d", 0, 0.5, 0.25], ["Ga", "8h", 0.3069, 0.3069, 0]]}}, "values": {"formation_energy_eV_per_atom": -0.668, "energy_above_hull_meV_per_atom": 54, "cohesive_energy_eV_per_atom": 4.03, "band_gap_eV": 0.0, "states_at_fermi_level_per_eV_per_atom": 0.65, "unenhanced_sommerfeld_coefficient_mJ_per_K2_per_mol_of_atoms": 1.52, "density_g_per_cm3": 5.45, "volume_Å3_per_atom": 19.91, "magnetic_order": "none", "dimensions_of_bonding": 3, "is_polar": false, "nearest_neighbours_Å": {"Ga–Ga": 2.61, "Sc–Ga": 2.89, "Y–Ga": 2.96}, "neighbours": {"Y": "12 Ga (4 at 2.96 and 8 at 3.54 Å)", "Sc": "8 Ga at 2.89 Å and 2 Sc at 3.02 Å", "Ga": "4 Ga (2 at 2.61 and 2 at 3.22 Å), 4 Sc at 2.89 Å and 3 Y (1 at 2.96 and 2 at 3.54 Å)"}, "shortest_distances_of_other_pairs_Å": {"Y–Sc": 3.72}, "lowest_mixture_of_other_formulas": [{"formula": "ScGa", "space_group": "Cmcm", "share_of_atoms": 0.571, "formation_energy_eV_per_atom": -0.683, "structure_is_from": "the Materials Project"}, {"formula": "YGa2", "space_group": "P6/mmm", "share_of_atoms": 0.429, "formation_energy_eV_per_atom": -0.773, "structure_is_from": "the Materials Project"}], "energy_above_that_mixture_meV_per_atom": 54}, "notes_on_the_results": {"notes": ["Another structure of this formula, one from Alexandria in space group Immm, lies 42 meV per atom below the crystal. That structure has a formation energy of −0.710 eV per atom and 20.4 Å³ per atom, and is listed with 7 atoms in its primitive cell. On its own mesh of k-points, that structure's gap is zero in r²SCAN.", "No lower state came from starting with parallel or opposed spins. The relaxation ended with a net 0.13 μB in its cell of 7 atoms, which counts as only a trace, so the final run had no spin."]}, "run_times": {"relaxation_and_ground_state": ["The learned potential PET-MAD, first guess at the structure, which DFT may not use (7 atoms): 14 s on 4 vCPUs (AMD EPYC).", "r²SCAN single point, 10 runs: from 4 s (7 atoms, 6×6×6 k-mesh, light settings) to 22 s (14 atoms, 108 k-points, spin-polarised, light settings) on 4 vCPUs, summing to 2.0 min.", "r²SCAN single point (14 atoms, 108 k-points, spin-polarised, light settings): 20 s on 16 vCPUs (AMD EPYC).", "r²SCAN relaxation, 3 runs (7 atoms): from 6 s (9×9×9 k-mesh, 4 steps) to 10 s (256 k-points, spin-polarised, 5 steps) on 16 vCPUs (AMD EPYC), summing to 25 s.", "r²SCAN single point with band energies (7 atoms, 7×7×7 k-mesh, bands at 150 k-points): 14 s on 4 vCPUs (AMD EPYC).", "Together these used 22 vCPU-minutes."]}}